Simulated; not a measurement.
{"formula": "ZrAgGa", "space_group": "P-62m", "property": "plasma frequency and Fermi velocity", "method": {"name": "r²SCAN", "program": "The DFT code and BoltzTraP2 26.3.1", "known_error": "In our tests on 28 metals, its plasma frequencies missed the measured ones by 13% in the median and were mostly too high, most of all in the magnets Fe and FeSn, at 1.7 and 2.6 times the measured."}, "notes": ["BoltzTraP2 interpolated the bands from 126 irreducible k-points. The sums over the Fermi surface are at 300 K, without spin–orbit coupling. The plasma frequency is Drude's, unscreened. All electrons are taken to have one mean free path λ, which isn't calculated. Correlations that make electrons heavier are left out."], "values": {"plasma_frequency_eV": 2.02, "rms_fermi_velocity_1e5_m_per_s": 3.24, "resistivity_times_mean_free_path_1e-16_ohm_m2": 42.4, "lowest_plasma_frequency_eV": 1.68, "highest_plasma_frequency_eV": 2.56, "resistivity_times_mean_free_path_along_best_axis_1e-16_ohm_m2": 29.5, "resistivity_times_mean_free_path_along_worst_axis_1e-16_ohm_m2": 54.2}, "structure": {"cell": {"a": 6.862, "c": 4.022}, "sites": [["Zr", "3f", 0.4231, 0, 0], ["Ag", "3g", 0.7501, 0, 0.5], ["Ga", "1a", 0, 0, 0], ["Ga", "2d", "1/3", "2/3", 0.5]], "relaxed_in": "r²SCAN", "starting_structure": "a calculated one from the Alexandria database"}, "ground_state": {"method": "r²SCAN", "program": "dft", "energy_above_hull_meV_per_atom": 75, "magnetic_order": "none"}, "notes_on_the_results": {"notes": ["The plasma frequency is 1.68 eV in the ab plane and 2.56 along c, with a root mean square of 2.02. On their own k-mesh, these sums have 0.27 states per eV and atom at the Fermi level.", "The resistivity times λ is 54.2 × 10⁻¹⁶ Ω m² in the ab plane and 29.5 along c, with a harmonic mean of 42.4."]}, "run_times": {"this_property": ["r²SCAN single point with band energies, 2 runs (9 atoms, 360 k-points): 24 s (bands at 56 k-points) and 35 s (bands at 126 k-points) on 4 vCPUs (AMD EPYC).", "r²SCAN single point with band energies (9 atoms, 360 k-points, bands at 320 k-points): 13 s on 16 vCPUs (AMD EPYC).", "BoltzTraP2, band interpolation and Boltzmann transport, 2 runs (9 atoms, 6 bands): 2 s (56 irreducible k-points) and 3 s (126 irreducible k-points) on 4 vCPUs (AMD EPYC).", "Together these used 7.7 vCPU-minutes."]}}